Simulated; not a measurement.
{"film": "amorphous Sn–Zn oxide (Sn:Zn = 1:2)", "defect": "one added H", "series": "Added H atoms in amorphous Sn–Zn oxide (Sn:Zn = 1:2), from site to site", "method": "Plane-wave PAW DFT in our DFT code, at the one k-point (¼, ¼, ¼) and at the film's own fixed lattice. r²SCAN found the structures, with the middle of a smooth cutoff at 330 eV in the searches and then at 540 eV. HSE06, DD-PBE0 and HISS are single points at those structures, at 510 eV. DD-PBE0 has 1/ε∞ = 0.269 of exact exchange, by the film's calculated ε∞, and HISS is a double range-separated hybrid. An even number of electrons was relaxed without spin, and then tested for a lower magnetic state in r²SCAN, but in the hybrids only at saddles with a narrow gap. \"HSE06, relaxed\" is no single point, but has each structure converged again in HSE06. At each charge DFT relaxed starting structures about the site, and for a full shell that stayed there a learned potential proposed more. The lowest form at the site was taken, which needn't be the lowest in the cell. Where hops were searched, it then settled, step by step, into any lower minimum that it reaches with its electrons kept, either over less than 0.2 eV or, if that minimum is no hop away, by a way no higher than its lowest hop. Values are for the settled form unless they say otherwise. H was searched throughout one sphere, of radius 3.5 Å about an O, so its forms lie at different places. At +1 it's a hydroxyl. At −1 it was searched as H⁻ on metal, and separately as a hydroxyl beside two electrons that metals trap within 4.2 Å of the H, and a level takes the lower of those in each method unless it says otherwise. That second search mostly began by drawing two metals together as the O between them made way, or by making room for a lone pair on any Sn, Sb or Ge. It had no learned potential, hops or settling, so how fast its form arises is unknown, and charge 0 wasn't started from it. A hop moves an O or H by over 1.5 Å to another site, or changes what an H is bonded to. It keeps any trapped electrons at every minimum and saddle on its way, and in r²SCAN has a barrier back of at least 0.15 eV. Its barrier is r²SCAN's highest saddle over the start, with no zero-point energy or correction for images. Where it has several, those within 0.1 eV of that one were tested too, and some lower ones, as where its prefactor is large. Its rate adds the waiting time over any of them that lengthens the wait by a quarter or more in some method. An untested one may still be the slowest. A rate is along that one way, and counts no time in any minimum but the start. A hop's end may fall further. A single hop may be undone, so these aren't the activation energies of diffusion. Climbing-image nudged elastic bands (NEBs) ran towards the likeliest neighbouring minima. A saddle was sought at each hump, and any that converged was relaxed down both sides, until saddles, or NEBs with no hump, joined the two ends, or a few rounds had run. The lowest hops found are given, with each sort of end in turn. Rates are from harmonic transition-state theory with quantum modes and no thermal expansion, times Skodje and Truhlar's tunnelling factor for a parabolic barrier. A prefactor is one saddle's rate divided by exp(−barrier/kT), so it includes the zero-point energy, which the barrier leaves out. Every method's rate has r²SCAN's prefactor, in which any other mode within 15 cm⁻¹ of zero counts as 15. The modes are the whole cell's, at the lower cutoff. Structures and charges are r²SCAN's. A metal counts as bonded to O and to H within 2.6 and 2.35 Å for Sn and 2.5 and 2.25 Å for Zn. A bond to O is broken or made if it passes that by 0.15 Å on both sides. Coordinates are in Å from the O, the vacant site, the H or the middle of two H.", "film's_making": "The film is modelled by 6 cubic and periodic cells of 154 atoms, with no surface and no hydrogen of their own. They're fully oxidised (Sn at +4, Zn at +2), so no cation dopes them, and they have no carriers. A learned potential cooled each from a melt, at 30 K/ps from 1,900 to 700 K, at no pressure. Its cations began mixed at random, and cells so small can't show whether they would separate. 1 more of this film's cells was dropped for beginning to crystallise. r²SCAN relaxed the cells to zero pressure, though a cube keeps a shear stress, mostly of 1 to 2 GPa, and aged them: it put a vacancy (neutral, and +2) or a proton at each O, or a hydride beside each metal atom, relaxed, undid that and relaxed again, and kept forms that were over 0.04 eV lower with no O–O or metal–metal bond. A wider search can still find lower ones. A sputtered or ALD film isn't made so, and its structure may differ.", "known_errors": "A random sample of defects was repeated, across some tens of amorphous oxides of In or Sn with various other cations. At the same structures, 55 r²SCAN barriers differed in VASP by 0.04 eV (root mean square; 5% of their mean). Against the RPA at the same structures, 227 barriers differed by 14% of their mean in r²SCAN, 8% in HSE06, 7% in DD-PBE0 and 18% in HISS (root mean squares). On average r²SCAN's were 7% lower, and HISS's 7% higher. The following tests are of the same methods in amorphous In–Ga–Zn oxides, and not in this film. At 34 sites r²SCAN's search was repeated with twice the effort and another seed. Of their 50 lowest barriers, 37 stayed within 0.05 eV. The rest moved by a median of 24%, and three several-fold, mostly as the defect began in another form. At the full cutoff and with opposite finite differences, 12 hops' r²SCAN prefactors moved by 0.08 of a decade (root mean square; 20%), but the harmonic approximation itself wasn't tested. Converged again in cells eight times as large, in r²SCAN at the lower cutoff, 61 barriers moved by 0.10 eV (root mean square; 12% of their mean), and most where the defect rearranges the film widely. Nine more had saddles whose filled level lay over r²SCAN's conduction edge or within 0.3 eV of it, and at least four of those ionised. Even with their electrons kept at the defect, the nine fell by 25% on average (17% in HSE06 at those structures), and two by over 75%. ", "lab_check": "Nothing that this method gives for defects in this film has been checked against measurements. Against six measured amorphous oxides with Sn or Mg, HSE06's gaps were on average 31% too narrow, and HISS's and DD-PBE0's 12 and 15% off (root mean squares). What follows is of the same method in oxides of In, Ga and Zn alone. We found no measurement of single hops in a film, or of H⁻'s, so only H⁺'s long-range diffusion was tested. For H⁺ in crystalline In₂O₃, HSE06's diffusivity at 450 °C was 6 times the measured one, within our bar of 30 times, but its activation energy was 44% (0.21 eV) too high, which misses our bar of 25%. In amorphous InGaZnO₄, HSE06's diffusivity (a geometric mean of eight cells) was off from four measured ones by a factor of 12 (from the logarithms' root mean square), within the bar of 30, being about 12 times too low at 100 °C and 19 times too high at 400. Its activation energy was 54% (0.44 eV) over the slope through those four, which misses the bar of 25%, and the other methods' were 46 to 68% over. The search was widened after the first comparison, in which HSE06 had a factor of 14 and 61%. The four are from one study, by way of a later paper's figure, of films rich in H whose ratio we took to be 1:1:1, and don't lie on one line: deuterium's slope up to 200 °C is 0.89 eV, and H's from 300 °C is 1.29. In crystalline ZnO, where we set no bar as measured slopes disagree, HSE06's diffusivity at 300 °C was about 85 times two measured ones, which traps may lower. Models of films' anneals and transistors' drift that were built on like calculations have missed their tests against measurements.", "cell": {"atoms": "Sn22 Zn44 O88", "side_Å": 12.36, "film's_density_g/cm³": 5.98}, "site": "cell 1, site 118, an O that was chosen at random, apart from its cell's others", "charges": [{"charge": "+1", "start": {"hydrogen_is": "a hydroxyl", "hydrogen": [{"nearest_O_Å": 0.985, "next_O_Å": 1.76, "between_those_O_Å": 2.73, "nearest_O's_metals": "Zn at 1.99 Å (4 O), Zn at 2.06 Å (4 O), Zn at 2.14 Å (5 O)", "Bader_charge_e": 0.59}]}, "search": "36 relaxations at neighbouring places, 61 NEBs and 71 saddles, after pooling with another search in this cell", "hops": [{"hop": "the proton moves to another O", "saddles_on_the_way": 3, "H_moves_Å": [1.8], "film's_change": {"furthest_move": "Zn by 1.75 Å", "move_over_0.5_Å": "1 Zn", "bonds_broken": "3 Zn–O", "bonds_made": "3 Zn–O"}, "saddle": {"its_unstable_mode_moves_most": "H", "hydrogen": [{"nearest_O_Å": 1.202, "next_O_Å": 1.22, "between_those_O_Å": 2.42, "nearest_O's_metals": "Zn at 1.93 Å (4 O), Zn at 1.99 Å (4 O), Zn at 2.05 Å (4 O)", "Bader_charge_e": 0.61}], "atoms_within_3.5_Å_of_the_moving_H_xyz": "H 0.00 0.00 0.00; O -0.77 0.36 0.85; O 0.72 -0.44 -0.88; Zn -0.46 -1.55 1.52; Zn -0.59 -0.33 -2.28; Zn 1.71 1.37 -1.21; Zn -0.37 2.22 1.20; Zn -2.61 -0.14 0.26; O 1.52 2.31 0.44; Zn 2.09 -1.95 -0.43; O -2.37 -0.23 -1.71; O 1.35 -2.42 1.53; O -2.29 -2.01 1.12", "imaginary_wavenumber_cm⁻¹": 566}, "end": {"hydrogen_is": "a hydroxyl", "hydrogen": [{"nearest_O_Å": 0.97, "next_O_Å": 2.55, "between_those_O_Å": 3.08, "nearest_O's_metals": "Zn at 1.98 Å (3 O), Zn at 2.11 Å (5 O), Zn at 2.13 Å (5 O)", "Bader_charge_e": 0.57}]}, "end_over_the_start_eV": {"r²SCAN": -0.11, "HSE06": -0.03, "DD-PBE0": -0.04, "HISS": -0.06, "HSE06, relaxed": -0.03}, "barrier_eV": {"r²SCAN": 0.31, "HSE06": 0.42, "DD-PBE0": 0.44, "HISS": 0.54, "HSE06, relaxed": 0.43}, "barrier's_range_across_methods": {"eV": 0.22, "percent_of_their_mean": 52}, "zero-point_change_eV": -0.16, "other_saddles_that_slow_it": [{"over_r²SCAN's_highest_eV": {"r²SCAN": -0.02, "HSE06": -0.03, "DD-PBE0": -0.04, "HISS": -0.11}, "imaginary_wavenumber_cm⁻¹": 69, "zero-point_change_eV": -0.05, "prefactor_THz": {"100 °C": 15.0, "250 °C": 12.0, "400 °C": 10.0}}, {"over_r²SCAN's_highest_eV": {"r²SCAN": -0.23, "HSE06": -0.34, "DD-PBE0": -0.36, "HISS": -0.42}, "imaginary_wavenumber_cm⁻¹": 56, "zero-point_change_eV": -0.02, "prefactor_THz": {"100 °C": 6.8, "250 °C": 6.4, "400 °C": 6.2}}], "rates": {"100 °C": {"prefactor_THz": 2800.0, "log10_of_the_rate_per_second": {"r²SCAN": 9.1, "HSE06": 7.9, "DD-PBE0": 7.8, "HISS": 7.3, "HSE06, relaxed": 7.8}, "range_in_decades": 1.8, "H's_rate_over_D's": 1.2}, "250 °C": {"prefactor_THz": 900.0, "log10_of_the_rate_per_second": {"r²SCAN": 10.2, "HSE06": 9.3, "DD-PBE0": 9.2, "HISS": 8.9, "HSE06, relaxed": 9.2}, "range_in_decades": 1.3, "H's_rate_over_D's": 1.1}, "400 °C": {"prefactor_THz": 500.0, "log10_of_the_rate_per_second": {"r²SCAN": 10.7, "HSE06": 10.1, "DD-PBE0": 10.0, "HISS": 9.7, "HSE06, relaxed": 10.0}, "range_in_decades": 1.0, "H's_rate_over_D's": 1.1}}, "notes": ["Its rates, and H's over D's (in r²SCAN), count the other saddles given too, while the barrier and the prefactor beside them are those of r²SCAN's highest alone. A height over it is from single points at both saddles, as the search left them, with spin tested only at a narrow gap. Relaxed HSE06 takes HSE06's."]}, {"hop": "the proton moves to another O", "saddles_on_the_way": 2, "H_moves_Å": [4.43], "film's_change": {"furthest_move": "O by 0.80 Å", "move_over_0.5_Å": "1 O", "bonds_broken": "2 Zn–O", "bonds_made": "1 Zn–O"}, "saddle": {"its_unstable_mode_moves_most": "H", "hydrogen": [{"nearest_O_Å": 0.978, "next_O_Å": 2.03, "between_those_O_Å": 2.81, "nearest_O's_metals": "Zn at 1.92 Å (4 O), Sn at 2.16 Å (6 O), Zn at 2.17 Å (5 O)", "Bader_charge_e": 0.58}], "atoms_within_3.5_Å_of_the_moving_H_xyz": "H 0.00 0.00 0.00; O 0.33 -0.11 0.91; O -0.11 1.55 -1.31; Zn 0.49 -0.40 -1.99; Zn -1.27 -0.88 1.62; Zn 0.52 2.05 0.76; O -1.38 -0.84 -1.64; O 2.02 -1.32 -1.01; Sn 2.45 -0.52 0.79; O 2.41 1.53 0.52; Zn -1.83 1.08 -2.17; O -2.88 0.16 1.19; O -1.16 2.88 1.18", "imaginary_wavenumber_cm⁻¹": 96}, "end": {"hydrogen_is": "a hydroxyl", "hydrogen": [{"nearest_O_Å": 1.042, "next_O_Å": 1.52, "between_those_O_Å": 2.56, "nearest_O's_metals": "Zn at 1.89 Å (4 O), Sn at 2.05 Å (6 O)", "Bader_charge_e": 0.63}]}, "end_over_the_start_eV": {"r²SCAN": 0.53, "HSE06": 0.56, "DD-PBE0": 0.57, "HISS": 0.58, "HSE06, relaxed": 0.55}, "barrier_eV": {"r²SCAN": 0.96, "HSE06": 1.01, "DD-PBE0": 1.01, "HISS": 1.03, "HSE06, relaxed": 1.01}, "barrier's_range_across_methods": {"eV": 0.08, "percent_of_their_mean": 8}, "zero-point_change_eV": -0.03, "rates": {"100 °C": {"prefactor_THz": 11.0, "log10_of_the_rate_per_second": {"r²SCAN": 0.1, "HSE06": -0.6, "DD-PBE0": -0.6, "HISS": -0.9, "HSE06, relaxed": -0.6}, "range_in_decades": 1.0, "H's_rate_over_D's": 1.1}, "250 °C": {"prefactor_THz": 9.9, "log10_of_the_rate_per_second": {"r²SCAN": 3.8, "HSE06": 3.3, "DD-PBE0": 3.3, "HISS": 3.1, "HSE06, relaxed": 3.3}, "range_in_decades": 0.7, "H's_rate_over_D's": 1.0}, "400 °C": {"prefactor_THz": 9.7, "log10_of_the_rate_per_second": {"r²SCAN": 5.8, "HSE06": 5.5, "DD-PBE0": 5.4, "HISS": 5.3, "HSE06, relaxed": 5.5}, "range_in_decades": 0.6, "H's_rate_over_D's": 1.0}}}, {"hop": "the proton moves to another O", "saddles_on_the_way": 3, "at_the_highest": "a rearrangement on the way", "H_moves_Å": [3.26], "film's_change": {"furthest_move": "Zn by 0.75 Å", "move_over_0.5_Å": "1 Zn", "bonds_broken": "2 Zn–O", "bonds_made": "1 Zn–O"}, "saddle": {"its_unstable_mode_moves_most": "O", "hydrogen": [{"nearest_O_Å": 0.973, "next_O_Å": 2.22, "between_those_O_Å": 2.91, "nearest_O's_metals": "Zn at 1.94 Å (3 O), Zn at 2.11 Å (3 O), Zn at 2.30 Å (4 O)", "Bader_charge_e": 0.59}], "moving_O's_metals": "Zn at 1.94 Å (3 O), Zn at 2.11 Å (3 O), Zn at 2.30 Å (4 O)", "atoms_within_3.5_Å_of_the_moving_O_xyz": "O 0.00 0.00 0.00; H -0.29 0.81 0.45; Zn 1.92 -0.15 -0.18; Zn -1.18 -1.47 -0.94; Zn -1.08 1.22 -1.62; Zn -0.29 -0.17 2.66; O -1.53 -0.47 -2.42; O -1.89 2.21 -0.22; O 1.41 0.60 2.56; O -1.08 -2.93 0.14; O 0.55 1.84 -2.56; O 2.74 -0.08 -1.97; O 3.14 -0.91 1.05", "imaginary_wavenumber_cm⁻¹": 117}, "end": {"hydrogen_is": "a hydroxyl", "hydrogen": [{"nearest_O_Å": 0.984, "next_O_Å": 2.0, "between_those_O_Å": 2.92, "nearest_O's_metals": "Zn at 1.99 Å (3 O), Zn at 2.11 Å (4 O), Zn at 2.16 Å (3 O)", "Bader_charge_e": 0.6}]}, "end_over_the_start_eV": {"r²SCAN": 0.76, "HSE06": 0.81, "DD-PBE0": 0.82, "HISS": 0.87, "HSE06, relaxed": 0.82}, "barrier_eV": {"r²SCAN": 1.09, "HSE06": 1.16, "DD-PBE0": 1.16, "HISS": 1.19, "HSE06, relaxed": 1.17}, "barrier's_range_across_methods": {"eV": 0.1, "percent_of_their_mean": 9}, "zero-point_change_eV": -0.05, "other_saddles_that_slow_it": [{"over_r²SCAN's_highest_eV": {"r²SCAN": -0.03, "HSE06": -0.03, "DD-PBE0": -0.03, "HISS": 0.0}, "imaginary_wavenumber_cm⁻¹": 768, "zero-point_change_eV": -0.13, "prefactor_THz": {"100 °C": 370.0, "250 °C": 140.0, "400 °C": 80.0}}], "rates": {"100 °C": {"prefactor_THz": 54.0, "log10_of_the_rate_per_second": {"r²SCAN": -1.0, "HSE06": -2.0, "DD-PBE0": -2.0, "HISS": -2.4, "HSE06, relaxed": -2.0}, "range_in_decades": 1.4, "H's_rate_over_D's": 1.2}, "250 °C": {"prefactor_THz": 47.0, "log10_of_the_rate_per_second": {"r²SCAN": 3.1, "HSE06": 2.4, "DD-PBE0": 2.4, "HISS": 2.1, "HSE06, relaxed": 2.4}, "range_in_decades": 1.0, "H's_rate_over_D's": 1.3}, "400 °C": {"prefactor_THz": 45.0, "log10_of_the_rate_per_second": {"r²SCAN": 5.4, "HSE06": 4.9, "DD-PBE0": 4.8, "HISS": 4.5, "HSE06, relaxed": 4.8}, "range_in_decades": 0.8, "H's_rate_over_D's": 1.3}}, "notes": ["Its rates, and H's over D's (in r²SCAN), count the other saddle given too, while the barrier and the prefactor beside them are those of r²SCAN's highest alone. A height over it is from single points at both saddles, as the search left them, with spin tested only at a narrow gap. Relaxed HSE06 takes HSE06's."]}, {"hop": "the proton moves to another O", "saddles_on_the_way": 4, "H_moves_Å": [3.62], "film's_change": {"furthest_move": "O by 1.18 Å", "move_over_0.5_Å": "2 O and 2 Zn", "bonds_broken": "2 Zn–O", "bonds_made": "1 Sn–O and 2 Zn–O"}, "saddle": {"its_unstable_mode_moves_most": "H", "hydrogen": [{"nearest_O_Å": 1.198, "next_O_Å": 1.34, "between_those_O_Å": 2.53, "nearest_O's_metals": "Sn at 2.09 Å (6 O), Sn at 2.16 Å (6 O)", "Bader_charge_e": 0.61}], "atoms_within_3.5_Å_of_the_moving_H_xyz": "H 0.00 0.00 0.00; O 0.18 1.16 -0.24; O -0.13 -1.24 0.50; Zn 0.62 -0.58 2.09; O 1.82 -0.36 -1.95; O -0.92 0.80 2.41; Sn -0.86 2.38 1.11; Zn 0.48 -2.74 -0.72; Sn 1.56 1.61 -1.83; O 2.66 -0.84 1.63; O -2.77 1.76 0.59; Zn 2.73 1.36 1.40; Zn -1.37 0.58 -3.08; Zn -2.82 0.19 2.00", "imaginary_wavenumber_cm⁻¹": 1141}, "end": {"hydrogen_is": "a hydroxyl", "hydrogen": [{"nearest_O_Å": 0.974, "next_O_Å": 2.39, "between_those_O_Å": 2.75, "nearest_O's_metals": "Sn at 2.11 Å (6 O), Sn at 2.18 Å (6 O)", "Bader_charge_e": 0.6}]}, "end_over_the_start_eV": {"r²SCAN": 0.64, "HSE06": 0.79, "DD-PBE0": 0.82, "HISS": 1.03, "HSE06, relaxed": 0.79}, "barrier_eV": {"r²SCAN": 1.13, "HSE06": 1.34, "DD-PBE0": 1.4, "HISS": 1.74, "HSE06, relaxed": 1.34}, "barrier's_range_across_methods": {"eV": 0.61, "percent_of_their_mean": 44}, "zero-point_change_eV": -0.27, "other_saddles_that_slow_it": [{"over_r²SCAN's_highest_eV": {"r²SCAN": -0.57, "HSE06": -0.79, "DD-PBE0": -0.86, "HISS": -1.2}, "imaginary_wavenumber_cm⁻¹": 272, "zero-point_change_eV": -0.03, "prefactor_THz": {"100 °C": 27.0, "250 °C": 26.0, "400 °C": 26.0}}], "rates": {"100 °C": {"prefactor_THz": 5200000.0, "log10_of_the_rate_per_second": {"r²SCAN": 3.5, "HSE06": 0.6, "DD-PBE0": -0.2, "HISS": -4.8, "HSE06, relaxed": 0.7}, "range_in_decades": 8.3, "H's_rate_over_D's": 6.4}, "250 °C": {"prefactor_THz": 670000.0, "log10_of_the_rate_per_second": {"r²SCAN": 6.9, "HSE06": 4.9, "DD-PBE0": 4.4, "HISS": 1.0, "HSE06, relaxed": 5.0}, "range_in_decades": 5.9, "H's_rate_over_D's": 3.3}, "400 °C": {"prefactor_THz": 260000.0, "log10_of_the_rate_per_second": {"r²SCAN": 8.8, "HSE06": 7.4, "DD-PBE0": 6.9, "HISS": 4.4, "HSE06, relaxed": 7.4}, "range_in_decades": 4.4, "H's_rate_over_D's": 2.1}}, "notes": ["Its prefactor is unusually large, as the modes are much softer at the saddle. The harmonic rate may be too high.", "Its rates, and H's over D's (in r²SCAN), count the other saddle given too, while the barrier and the prefactor beside them are those of r²SCAN's highest alone. A height over it is from single points at both saddles, as the search left them, with spin tested only at a narrow gap. Relaxed HSE06 takes HSE06's."]}], "notes": ["The search ended while the defect was still finding lower forms, so few of this one's hops were tried."]}, {"charge": "−1", "start": {"hydrogen_is": "H on metal", "hydrogen": [{"nearest_O_Å": 2.453, "its_metals": "Zn at 1.63 Å (3 O), Zn at 1.78 Å (4 O)", "Bader_charge_e": -0.45}]}, "search": "22 relaxations at neighbouring places, 13 NEBs and 21 saddles", "ionising": "It can give electrons to the conduction band, as it becomes a hydroxyl. In r²SCAN the lowest such way found has its top 1.25 eV over the start. That is only an upper bound, and has no rate, since the band lies well over its true edge at this k-point.", "hops": [{"hop": "H moves among the metals", "saddles_on_the_way": 1, "H_moves_Å": [2.6], "film's_change": {"furthest_move": "Zn by 1.52 Å", "move_over_0.5_Å": "3 Zn and 2 O", "bonds_broken": "3 Zn–O", "bonds_made": "3 Zn–O"}, "saddle": {"its_unstable_mode_moves_most": "H", "hydrogen": [{"nearest_O_Å": 2.586, "its_metals": "Zn at 1.60 Å (3 O)", "Bader_charge_e": -0.4}], "atoms_within_3.5_Å_of_the_moving_H_xyz": "H 0.00 0.00 0.00; Zn -0.81 -1.27 -0.53; O 1.22 2.24 0.41; Zn -0.59 0.55 -2.47; O -2.57 -0.66 0.20; O 2.49 -0.25 -1.25; O -0.01 -1.26 -2.50; O -0.21 0.67 2.73; Zn 1.34 -0.57 2.54; Sn -0.34 2.43 1.65; Zn -2.72 1.13 -0.61; Zn -2.15 -0.02 2.19; O -2.18 1.85 1.18; O -0.61 -3.09 0.14; Sn 2.32 1.74 -1.27; O 0.63 2.05 -2.45", "imaginary_wavenumber_cm⁻¹": 281}, "end": {"hydrogen_is": "H on metal", "hydrogen": [{"nearest_O_Å": 2.663, "its_metals": "Zn at 1.69 Å (3 O), Zn at 1.73 Å (4 O)", "Bader_charge_e": -0.43}]}, "end_over_the_start_eV": {"r²SCAN": 0.4, "HSE06": 0.45, "DD-PBE0": 0.46, "HISS": 0.5, "HSE06, relaxed": 0.45}, "barrier_eV": {"r²SCAN": 0.8, "HSE06": 0.85, "DD-PBE0": 0.85, "HISS": 0.93, "HSE06, relaxed": 0.85}, "barrier's_range_across_methods": {"eV": 0.12, "percent_of_their_mean": 15}, "zero-point_change_eV": -0.05, "rates": {"100 °C": {"prefactor_THz": 53.0, "log10_of_the_rate_per_second": {"r²SCAN": 2.9, "HSE06": 2.3, "DD-PBE0": 2.2, "HISS": 1.2, "HSE06, relaxed": 2.3}, "range_in_decades": 1.7, "H's_rate_over_D's": 1.6}, "250 °C": {"prefactor_THz": 42.0, "log10_of_the_rate_per_second": {"r²SCAN": 5.9, "HSE06": 5.5, "DD-PBE0": 5.4, "HISS": 4.7, "HSE06, relaxed": 5.5}, "range_in_decades": 1.2, "H's_rate_over_D's": 1.4}, "400 °C": {"prefactor_THz": 38.0, "log10_of_the_rate_per_second": {"r²SCAN": 7.6, "HSE06": 7.2, "DD-PBE0": 7.2, "HISS": 6.6, "HSE06, relaxed": 7.2}, "range_in_decades": 0.9, "H's_rate_over_D's": 1.4}}}, {"hop": "H moves among the metals", "saddles_on_the_way": 1, "H_moves_Å": [3.65], "film's_change": {"furthest_move": "Zn by 0.62 Å", "move_over_0.5_Å": "1 Zn and 1 O", "bonds_broken": "2 Zn–O", "bonds_made": "3 Zn–O"}, "saddle": {"its_unstable_mode_moves_most": "H", "hydrogen": [{"nearest_O_Å": 2.033, "its_metals": "Zn at 1.55 Å (3 O), Zn at 1.76 Å (4 O), Zn at 2.10 Å (4 O)", "Bader_charge_e": -0.38}], "atoms_within_3.5_Å_of_the_moving_H_xyz": "H 0.00 0.00 0.00; Zn 0.61 -1.38 0.34; Zn 1.24 1.01 -0.73; O -0.69 1.72 -0.83; Zn -0.81 1.56 1.15; O -0.62 -0.12 2.17; O 2.06 -0.77 -1.05; Zn -0.88 0.49 -2.62; O -0.10 -2.94 -0.70; O 1.06 1.18 -2.82; O 1.31 -2.55 1.77; O -0.04 -1.32 -3.21; Zn -2.47 -0.11 2.48", "imaginary_wavenumber_cm⁻¹": 328}, "end": {"hydrogen_is": "H on metal", "hydrogen": [{"nearest_O_Å": 2.475, "its_metals": "Zn at 1.71 Å (5 O), Zn at 1.73 Å (4 O)", "Bader_charge_e": -0.43}]}, "end_over_the_start_eV": {"r²SCAN": 0.63, "HSE06": 0.69, "DD-PBE0": 0.7, "HISS": 0.75, "HSE06, relaxed": 0.68}, "barrier_eV": {"r²SCAN": 1.26, "HSE06": 1.31, "DD-PBE0": 1.32, "HISS": 1.44, "HSE06, relaxed": 1.31}, "barrier's_range_across_methods": {"eV": 0.17, "percent_of_their_mean": 13}, "zero-point_change_eV": -0.02, "rates": {"100 °C": {"prefactor_THz": 43.0, "log10_of_the_rate_per_second": {"r²SCAN": -3.4, "HSE06": -4.0, "DD-PBE0": -4.2, "HISS": -5.8, "HSE06, relaxed": -4.0}, "range_in_decades": 2.3, "H's_rate_over_D's": 1.2}, "250 °C": {"prefactor_THz": 44.0, "log10_of_the_rate_per_second": {"r²SCAN": 1.5, "HSE06": 1.1, "DD-PBE0": 0.9, "HISS": -0.2, "HSE06, relaxed": 1.1}, "range_in_decades": 1.7, "H's_rate_over_D's": 1.2}, "400 °C": {"prefactor_THz": 45.0, "log10_of_the_rate_per_second": {"r²SCAN": 4.2, "HSE06": 3.9, "DD-PBE0": 3.8, "HISS": 2.9, "HSE06, relaxed": 3.9}, "range_in_decades": 1.3, "H's_rate_over_D's": 1.2}}}]}], "note_on_the_runs": "A run of rough relaxations has up to four, with the time of all and the steps of the longest.", "run_times": ["rough r²SCAN relaxations of a search, in our DFT code, 19 runs (155 atoms): 85 to 992 s each on 4 vCPUs (AMD EPYC, Intel Xeon).", "rough r²SCAN bands, with their saddles and descents, in our DFT code, 74 runs (155 atoms): 179 to 4,772 s each on 4 vCPUs (AMD EPYC, Intel Xeon).", "r²SCAN saddle search and single point, in our DFT code, 7 runs (155 atoms): 203 to 619 s each on 8 vCPUs (AMD EPYC, Intel Xeon).", "a rough r²SCAN saddle and its descents, in our DFT code, 2 runs (155 atoms): 250 to 327 s each on 4 vCPUs (AMD EPYC, Intel Xeon).", "single points in HSE06, DD-PBE0, HISS, with the search for lower states, in our DFT code, 12 runs (155 atoms): 38 to 70 s each on one H100.", "HSE06 saddle search and single point, in our DFT code, 6 runs (155 atoms): 27 to 35 s each on one H100.", "r²SCAN relaxation and single point, in our DFT code, 6 runs (155 atoms): 120 to 504 s each on 8 vCPUs (AMD EPYC, Intel Xeon).", "HSE06 relaxation and single point, in our DFT code, 6 runs (155 atoms): 20 to 30 s each on one H100.", "the whole cell's rough r²SCAN force constants, by finite differences, in our DFT code, 12 runs (155 atoms): 139 to 174 s each on one H100.", "single points in r²SCAN, HSE06, DD-PBE0, HISS, with the search for lower states, in our DFT code, 7 runs (155 atoms): 37 to 40 s each on one H100."]}